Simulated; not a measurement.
{"formula": "TaPd3", "space_group": "I4/mmm", "property": "relaxed structure and ground state", "method": {"name": "BLYP", "program": "dft", "in_general": "The crystal is relaxed with density functional theory in a plane-wave PAW code, using BLYP, a GGA functional, with spin. DFT starts from a learned potential's guess (PET-MAD or PET-OMat) where that lies near the starting structure, and from the starting structure too where the guess goes far. A few collinear magnetic orders are tried wherever a moment survives, and the relaxation keeps the starting symmetry unless such an order lowers it. All this is at 0 K, for perfectly ordered crystals, without zero-point energy, spin–orbit coupling, a Hubbard U or long-range dispersion forces."}, "values": {"volume_Å3_per_atom": 16.32, "density_g_per_cm3": 12.72, "formation_energy_eV_per_atom": -0.442, "band_gap_eV": 0.0, "magnetic_order": "none"}, "structure": {"cell": {"a": 3.989, "c": 8.203}, "sites": [["Ta", "2a", 0, 0, 0], ["Pd", "2b", 0, 0, 0.5], ["Pd", "4d", 0, 0.5, 0.25]], "relaxed_in": "BLYP", "starting_structure": "a measured one from the Crystallography Open Database", "before_relaxation": {"space_group": "I4/mmm", "cell": {"a": 3.88, "c": 7.978}, "sites": [["Ta", "2a", 0, 0, 0], ["Pd", "2b", 0, 0, 0.5], ["Pd", "4d", 0, 0.5, 0.25]]}}, "measured": ["Measured at an unlisted temperature: a = 3.880 Å and c = 7.978 Å (Transactions of the Metallurgical Society of AIME 227, 1028, 1963; COD 1523443). The relaxed volume is 8.7% larger."], "notes_on_the_results": {"notes": ["Relaxed TaPd₃: space group I4/mmm, 4 atoms in the primitive cell, 16.32 Å³ per atom, 12.72 g/cm³", "Neighbours: Ta has 12 Pd (4 at 2.82 and 8 at 2.86 Å) [cuboctahedron]. Pd1 has 4 Ta at 2.82 Å and 8 Pd at 2.86 Å [cuboctahedron]. Pd2 has 8 Pd (4 at 2.82 and 4 at 2.86 Å) and 4 Ta at 2.86 Å [cuboctahedron]. The shortest Ta–Ta distance is 3.99 Å.", "Formation energy: −0.442 eV per atom, from bcc Ta (space group Im-3m) and fcc Pd (space group Fm-3m, ferromagnetic in BLYP, unlike the real metal).", "Magnetism: no moments. No lower state came from starting with parallel or opposed spins.", "Band gap (BLYP): none, so it is a metal. The density of states at the Fermi level, averaged over about 0.1 eV, is 0.41 per eV per atom."]}, "run_times": {"this_calculation": ["BLYP single point, 8 runs: from 3 s (4 atoms, 600 k-points, light settings) to 9 s (8 atoms, 300 k-points, spin-polarised, light settings) on 4 vCPUs (AMD EPYC), summing to 42 s.", "BLYP relaxation, 2 runs (4 atoms): 6 s (600 k-points, 6 steps) and 11 s (3,200 k-points, 4 steps) on 4 vCPUs (AMD EPYC).", "BLYP single point with band energies (4 atoms, 800 k-points, bands at 278 k-points): 7 s on 4 vCPUs (AMD EPYC).", "Together these used 4.4 vCPU-minutes."]}}